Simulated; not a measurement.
{"formula": "ZrMnB4", "space_group": "Pbam", "property": "electric field gradients and quadrupole couplings", "method": {"name": "r²SCAN", "program": "dft", "known_error": "In our tests on 74 crystals, none a known magnet or with a U, 83 quadrupole couplings lay typically 10% from the measured ones, but small ones can be far off, and in four salts with nearly degenerate d orbitals Fe's Mössbauer splittings were mostly 1.6 to 3 times too large."}, "notes": ["The gradients are for atoms at rest. Vzz is the tensor's principal value of largest size. A coupling is the size of eQVzz/h, for the isotope's tabulated quadrupole moment Q (Stone, IAEA, INDC(NDS)-0833, 2021). A site's number counts its element's sites in the structure's order.", "The gradients are those of the magnetic state, whose order, uneven filling of the orbitals or slight distortion can give a site a gradient or an asymmetry that the structure's symmetry forbids. Where it makes a site's atoms differ, the largest is given. An NQR line leaves out the hyperfine field of that order, which would split it.", "The remaining notes are on the crystal's structure and ground state.", "r²SCAN can give a metal moments that are too large, or that the real one lacks, and can choose the wrong order."], "caution": "Some of these results are doubtful; see the notes after them.", "values": {"sites": {"Zr": {"Vzz_1e21_V_per_m2": -2.98, "asymmetry": 0.07, "isotope": "91Zr", "quadrupole_coupling_size_MHz": 12.7, "highest_NQR_line_MHz": 3.8}, "Mn": {"Vzz_1e21_V_per_m2": -3.58, "asymmetry": 0.43, "isotope": "55Mn", "quadrupole_coupling_size_MHz": 28.6, "highest_NQR_line_MHz": 8.3}, "B1": {"Vzz_1e21_V_per_m2": -0.68, "asymmetry": 0.46, "Vzz_axis": "at 37° to its shortest bond (to B)", "isotope": "11B", "quadrupole_coupling_size_MHz": 0.668, "highest_NQR_line_MHz": 0.345}, "B2": {"Vzz_1e21_V_per_m2": 0.56, "asymmetry": 0.45, "Vzz_axis": "along c", "isotope": "11B", "quadrupole_coupling_size_MHz": 0.549, "highest_NQR_line_MHz": 0.284}, "B3": {"Vzz_1e21_V_per_m2": -0.63, "asymmetry": 0.85, "Vzz_axis": "at 37° to its shortest bond (to B)", "isotope": "11B", "quadrupole_coupling_size_MHz": 0.619, "highest_NQR_line_MHz": 0.345}, "B4": {"Vzz_1e21_V_per_m2": -0.67, "asymmetry": 0.03, "Vzz_axis": "towards a neighbouring B", "isotope": "11B", "quadrupole_coupling_size_MHz": 0.653, "highest_NQR_line_MHz": 0.326}}}, "structure": {"cell": {"a": 5.801, "b": 11.226, "c": 3.294}, "sites": [["Zr", "4g", 0.1286, 0.1495, 0], ["Mn", "4g", 0.1313, 0.4126, 0], ["B", "4h", 0.0239, 0.6934, 0.5], ["B", "4h", 0.1148, 0.5477, 0.5], ["B", "4h", 0.1346, 0.9675, 0.5], ["B", "4h", 0.2107, 0.8134, 0.5]], "relaxed_in": "r²SCAN", "starting_structure": "a calculated one from the Alexandria database"}, "ground_state": {"method": "r²SCAN", "program": "dft", "energy_above_hull_meV_per_atom": 0, "magnetic_order": "antiferromagnetic"}, "notes_on_the_results": {"notes": ["By Löwdin's projections, B1's p orbital along the axis of Vzz holds 0.90 electrons, and the two across it 0.88 each on average; B3's p orbital along the axis of Vzz holds 0.90 electrons, and the two across it 0.88 each on average; B4's p orbital along the axis of Vzz holds 0.89 electrons, and the two across it 0.88 each on average. These counts move charge from anions to cations, so they compare only between sites with like neighbours, and to about 0.03 electron. In our tests an imbalance of under 0.2 electron followed the gradient poorly.", "At Zr and Mn, a coarser mesh of k-points may change the gradient by up to a quarter, or by 0.04 × 10²¹ V/m² where it is small.", "Where the asymmetry is near 1, Vzz's sign and axis say little.", "The remaining notes are on the crystal's structure and ground state.", "Against the structure on which the magnetic orders were first compared, the lowest one's relaxation strains the crystal by up to 1.0%."]}, "run_times": {"this_property": ["r²SCAN single point with electric field gradients, 2 runs (48 atoms, spin-polarised): 43 s (120 k-points) and 59 s (252 k-points) on 16 vCPUs (AMD EPYC).", "r²SCAN single point (48 atoms, 216 k-points, spin-polarised): 81 s on 16 vCPUs (AMD EPYC).", "Together these used 49 vCPU-minutes."]}}